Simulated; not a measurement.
{"material": "amorphous Sn₇₀Ge₃₀ oxide", "nominal_atomic_percent": {"Ge": 10.0, "O": 66.67, "Sn": 23.33}, "how_its_cells_were_made": "The learned potential PET-MAD-S 1.6 cooled 6 melts of about 100 atoms (starting temperature 3400 to 3600 K) at 75 to 80 K/ps, with its pressure corrected to DFT's, to 45% of their starting temperature, and then to 300 K in a few ps. VASP, in r²SCAN+rVV10 without spin, then relaxed each glass's atoms and volume at 0 K. Springs kept the hot anions from pairing. So fast a quench leaves more disorder than a real glass has, and the composition may really crystallise or unmix.", "cell": "Number 6 of 6. One cell's values scatter about the glass's.", "atoms_in_the_cell": {"Ge": 10, "O": 68, "Sn": 24}, "structure": {"method": "A learned potential's quench, last relaxed in r²SCAN+rVV10 by our DFT code.", "cubic_cell_side_angstrom": 10.906, "positions_angstrom": {"Ge": [[2.99, 6.47, 3.86], [6.23, 10.24, 4.3], [3.96, 7.06, 0.7], [1.6, 1.95, 6.26], [8.54, 4.78, 7.89], [9.06, 6.39, 3.14], [8.72, 10.7, 1.04], [3.38, 1.25, 3.46], [9.0, 0.65, 9.01], [4.15, 8.08, 7.75]], "O": [[7.37, 10.87, 8.98], [2.69, 10.5, 3.75], [3.93, 7.33, 2.44], [6.52, 1.84, 7.16], [1.51, 0.24, 6.78], [2.32, 3.07, 7.36], [2.84, 4.63, 9.2], [6.12, 3.48, 1.23], [4.24, 7.03, 4.93], [2.38, 6.87, 10.8], [8.85, 8.81, 6.29], [9.24, 2.28, 3.64], [4.22, 0.9, 1.93], [9.72, 0.24, 10.58], [5.93, 8.49, 8.15], [3.44, 8.86, 9.16], [5.65, 9.32, 2.94], [6.71, 2.79, 4.08], [9.97, 4.64, 8.99], [9.87, 0.05, 7.67], [10.11, 7.3, 4.27], [7.87, 7.76, 3.31], [2.86, 3.31, 0.94], [5.46, 10.71, 10.33], [3.29, 9.18, 6.65], [8.66, 8.67, 9.21], [0.91, 9.63, 9.05], [8.48, 6.52, 7.71], [6.14, 8.88, 5.47], [0.07, 4.67, 3.49], [10.84, 7.21, 9.59], [7.9, 10.7, 4.32], [3.05, 1.71, 5.3], [7.3, 6.8, 10.55], [2.31, 5.33, 5.25], [8.8, 2.35, 9.19], [9.74, 10.46, 2.45], [0.01, 10.35, 4.58], [0.47, 4.7, 0.3], [7.57, 1.04, 1.4], [1.67, 1.96, 3.06], [7.07, 4.42, 8.85], [2.86, 0.62, 10.1], [5.11, 0.61, 4.59], [0.57, 8.42, 6.48], [1.72, 7.68, 4.28], [8.35, 4.88, 3.76], [9.33, 6.19, 1.47], [0.86, 2.51, 9.55], [10.52, 8.63, 0.9], [7.84, 9.2, 0.72], [1.6, 6.18, 7.59], [10.39, 5.09, 6.26], [2.67, 5.2, 2.6], [8.47, 3.82, 0.67], [5.66, 5.39, 3.27], [6.78, 6.42, 5.42], [4.09, 2.92, 3.54], [4.87, 3.98, 6.17], [8.16, 3.94, 6.32], [10.71, 2.34, 1.45], [4.82, 2.78, 9.71], [0.15, 2.23, 5.37], [4.85, 5.54, 0.47], [5.0, 8.42, 0.28], [4.22, 0.74, 7.7], [4.46, 6.4, 7.64], [2.39, 9.38, 1.11]], "Sn": [[0.67, 6.52, 5.71], [5.78, 7.45, 3.75], [1.0, 5.49, 9.41], [7.71, 2.78, 2.34], [5.8, 1.28, 8.92], [10.12, 3.12, 10.52], [4.91, 1.92, 6.07], [10.19, 9.01, 7.9], [2.63, 10.53, 8.35], [6.63, 9.04, 10.01], [1.17, 3.82, 2.05], [10.81, 1.08, 3.26], [7.25, 7.75, 6.78], [3.21, 4.93, 7.1], [4.41, 4.14, 2.06], [9.79, 3.79, 4.9], [9.16, 7.52, 10.91], [9.23, 9.22, 4.29], [6.8, 4.83, 10.75], [1.22, 8.55, 10.72], [3.97, 10.38, 0.67], [2.81, 2.7, 9.93], [6.52, 4.52, 4.99], [1.83, 9.55, 5.21]]}}, "density": {"method": "The volume that VASP's r²SCAN+rVV10 gave after the learned potential's quench.", "known_error": "It was 4% from the measured density (root mean square) in 45 oxide glasses and dense films.", "g_per_cm3": 5.97}, "thermal_conductivity": {"method": "Calculated by the harmonic theory of Allen and Feldman, in r²SCAN+rVV10 without spin, by our plane-wave PAW DFT code. That relaxed the cell's atoms again at its volume, to 0.003 eV/Å, and found its force constants by perturbation theory, at 500 eV and Γ. They were interpolated to 4×4×4 wavevectors, with the long-ranged forces of the Born charges. A mode's diffusivity sums its couplings to the others by the heat flux, and we gave that sum's delta function a Gaussian's standard deviation of 1.1 meV, which is four spacings of the lower half of the modes. The modes have Bose–Einstein statistics, and the structure is frozen at every temperature. Anharmonicity, the long free paths of sound waves, any electrons' heat and a film's interfaces are left out.", "known_error": "It usually reads low, and it failed its check on films. For about 55 bulk oxide glasses at room temperature, it gave a median 0.8 of the measured value, and 0.65 to 1.1 for eight in ten. About a quarter of those were measured as diffusivities, which we multiplied by our own heat capacities. For 19 oxide and nitride films the median was 0.8 too, but that range was 0.5 to 1.6, and it predicted the changes between one laboratory's films no better than assuming none. In–Zn and In–Ga–Zn oxides read 0.45 to 0.75, and no oxide of Hf or Zr could be checked. Other temperatures are nearly unchecked, and the cold values can be much lower still, as Si₃N₄'s was at 100 K.", "at_300_k_w_per_m_k": 0.729, "along_x_y_and_z_at_300_k_w_per_m_k": [0.789, 0.731, 0.667], "by_temperature_w_per_m_k": {"100 K": 0.412, "150 K": 0.539, "200 K": 0.625, "250 K": 0.686, "300 K": 0.729, "400 K": 0.783, "500 K": 0.814, "600 K": 0.832}}, "dielectric_response": {"method": "Perturbation theory in r²SCAN+rVV10 by our DFT code, on a shifted 2×2×2 mesh, with the ions' part from the harmonic modes at Γ. One soft mode can dominate that part in a cell.", "known_error": "These weren't themselves checked against measurements. In 356 oxide cells both constants were a median 2% above those of a method in VASP, whose static constant erred by about 25% against measured oxides. That one was 1.6 to 1.8 times too high for five of nine films with much La or Zr, and only 0.4 to 0.6 of the four highest measured constants, those of Nb₂O₅, SrTa₂O₆, LaLuO₃ and a bismuth borate.", "electronic_dielectric_constant": 4.05, "static_dielectric_constant": 13.2, "mean_born_charges_e": {"Ge": 3.61, "O": -1.98, "Sn": 4.1}}, "run_times": ["r²SCAN+rVV10 relaxation, perturbation theory with a field and Allen–Feldman sums in our DFT code (102 atoms): 757 s on 16 vCPUs (AMD EPYC)."]}